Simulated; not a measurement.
{"material": "amorphous InGaZnO₄", "defect": "Mn in place of Ga", "method": "These results are calculated by density functional theory, in the hybrid HSE06 unless a key names another functional. The film is modelled by 6 periodic cells, with no surface, which were chosen from 8 for a low energy and a wide gap. First the learned potential PET-MAD-S 1.6 quenched them from the melt at about 60 K/ps, with springs to keep hot anions from pairing. r²SCAN then aged each by keeping whichever of over 100 local disturbances lowered it, and r²SCAN+rVV10 relaxed it to zero stress. Plain r²SCAN then relaxed its atoms once more. Each site is a random Ga atom of a cell. The film only relaxes about the defect, and isn't melted or annealed with it, so an impurity that was there during growth may be bonded otherwise. Our plane-wave PAW DFT code relaxed each charge at fixed volume and spin, first in r²SCAN (500 eV) from distorted starts and from the neighbouring charges' structures, and then in HSE06 (450 eV) from the best of those, at the k-point (¼, ¼, ¼), with Γ too for the band edges. Spin–orbit coupling and zero-point motion are left out. Charged cells have Kumagai and Oba's correction, and vertical levels that of Gake et al., both in our own code, with the film's dielectric constants from perturbation theory in r²SCAN, at Γ in one to three of its cells.", "known_error": "In our tests, mostly on vacancies, H and main-group guests in oxides and nitrides, a site's thermodynamic level in HSE06 moved by 0.05 eV in VASP at the same structures (root mean square), by 0.2 in a cell four times as large, and by 0.2 with 60% more starts, which moved a mean of six sites by 0.1. Most hardly moved, and a few by 1 eV or more. Those starts moved HSE06's vertical levels by 0.4 eV, and formation energies in both HSE06 and r²SCAN by 0.2, apart from two sites in Si₃N₄. Where we compared them, HSE06's gaps of such cells lay from about 1.5 eV under measured ones (SiO₂ and AlN) to about 1 over (Nb₂O₅), so whether a level near an edge is in a real film's gap isn't settled.", "check_against_measurements": "In HSE06, eleven vertical levels in amorphous oxides were 0.9 eV from measured absorption, photoemission and detrapping energies (root mean square), which misses our bar of 0.6, though an absorption also has the attraction that these leave out. The error in a change was 1.2 eV, against 2.1 for predicting none. HSE06's thermodynamic levels in two silicate glasses failed against redox potentials in melts: under 80% of pairs were in order, and changes were worse than predicting none. A melt compensates each charge and these cells don't, and the errors follow the defect's charge, by about 1 eV for each unit.", "definitions": "A level is the Fermi level at which two relaxed charges are equal in energy, whatever barrier lies between them. A vertical level keeps the atoms of its first charge, and has no attraction between electron and hole. Each method's edges are its own highest filled and lowest empty levels of the same cell with nothing added. They can be tail states, and they and the film's own traps can lie on the miscoordinated atoms that a fast quench leaves. U is the level at which a charge gains an electron less that at which it loses one. It is given only at sites where every carrier is on or beside the defect, and the spin on the Mn changes in both steps with no bond between anions made or broken, so its mean needn't be the difference of the mean levels. A carrier counts as spread if under about half of it lies in a sphere of 15 atoms' volume. So small a cell can't hold a shallow, hydrogen-like state. A state with no unpaired electron is spin-restricted. Each method has its own state of each charge, which is the lowest that it found, except that one with a spread carrier has to be 0.7 eV lower to count, and one with a carrier trapped elsewhere 0.5 eV. Charges that weren't tried can be lower, as the film itself can trap further carriers. A bond is any contact within 0.45 Å of the covalent radii's sum that no third atom bridges at over 80°. Formation energies have the Fermi level at the method's own valence edge, and exchange atoms with δ-Mn and α-Ga. They leave out what the glass itself gained, where undoing the defect shows a gain. If the Mn held all the change, its formal valence would be the charge plus 3. An atom's spin or share is that in its Voronoi cell.", "charges_tried": ["+2", "+1", "0", "−1"], "site": "4 of 6", "place_angstrom": [8.16, 7.44, -0.08], "bonds_of_the_Ga_that_was_there_in_r2scan": "O at 1.84, O at 1.86, O at 1.87, O at 1.89 Å", "the_host_cells_atoms_by_number_of_bonds_in_r2scan": {"Ga": {"4": 9, "5": 5, "6": 1}, "In": {"5": 5, "6": 10}, "O": {"3": 24, "4": 36}, "Zn": {"4": 11, "5": 4}}, "structure_before_relaxing_made_from_the_r2scan_host": {"lattice_angstrom": [[10.903, -0.011, -0.027], [-0.012, 10.698, -0.102], [-0.027, -0.1, 10.955]], "positions_angstrom": {"Ga1": [5.69, 5.49, 4.15], "Ga2": [9.83, 1.01, 4.79], "Ga3": [9.52, 4.23, 11.1], "Ga4": [4.11, -0.54, 3.29], "Ga5": [3.78, 9.61, 0.17], "Ga6": [2.34, 6.7, 9.95], "Ga7": [9.78, 8.36, 5.24], "Ga8": [10.02, 4.22, 5.88], "Ga9": [1.46, 1.82, 6.13], "Ga10": [1.55, 4.39, 7.52], "Ga11": [-0.01, 6.71, 0.47], "Ga12": [7.14, 2.9, 5.71], "Ga13": [5.01, 8.21, 5.47], "Ga14": [5.27, 1.11, 8.09], "In15": [8.59, 1.51, 8.51], "In16": [2.72, 9.09, 8.07], "In17": [6.26, 4.55, 12.26], "In18": [7.21, 10.22, 10.59], "In19": [3.75, 6.66, 1.92], "In20": [1.58, 0.93, 1.96], "In21": [7.14, 10.53, 5.3], "In22": [9.68, 1.56, 0.81], "In23": [7.26, 4.57, 8.95], "In24": [11.16, 9.44, 10.3], "In25": [0.88, 8.36, 2.6], "In26": [9.12, 5.59, 3.28], "In27": [4.13, 5.8, 7.1], "In28": [4.2, 4.17, -1.23], "In29": [3.87, 2.98, 3.33], "O30": [9.85, 7.59, 10.16], "O31": [3.21, 2.49, 10.66], "O32": [10.76, 5.06, 7.33], "O33": [8.02, 0.63, 1.49], "O34": [9.54, 3.87, 1.92], "O35": [7.96, 1.67, 4.49], "O36": [6.08, 3.6, 10.45], "O37": [9.01, 0.54, 6.68], "O38": [3.69, 0.23, 8.37], "O39": [5.23, 7.38, 3.78], "O40": [9.3, 10.7, 9.89], "O41": [10.69, 9.85, 1.39], "O42": [1.63, 2.57, 7.81], "O43": [3.7, 7.79, 6.78], "O44": [4.45, 4.93, 2.85], "O45": [3.91, 9.66, 4.97], "O46": [2.21, 10.51, 0.02], "O47": [7.72, 8.63, 1.25], "O48": [5.56, 3.63, 4.93], "O49": [2.52, 4.99, 6.0], "O50": [9.61, 8.48, 7.1], "O51": [2.04, 9.99, 3.12], "O52": [8.32, 4.37, 5.25], "O53": [5.74, 2.71, 2.07], "O54": [2.07, 6.73, 3.03], "O55": [0.3, 5.04, -0.19], "O56": [-0.04, 4.95, 4.36], "O57": [3.71, 8.11, 9.82], "O58": [3.05, 5.4, 11.16], "O59": [10.59, 1.43, 3.07], "O60": [8.25, 6.23, 7.98], "O61": [0.65, 8.06, 4.85], "O62": [8.11, 5.48, 10.88], "O63": [6.79, 0.59, 8.94], "O64": [1.24, 7.59, 8.7], "O65": [5.65, 6.68, 0.85], "O66": [0.68, 2.01, 0.3], "O67": [3.73, 1.06, 2.41], "O68": [1.96, 3.17, 2.44], "O69": [5.79, 6.15, 5.9], "O70": [6.55, 8.85, 6.33], "O71": [7.79, 3.18, 7.49], "O72": [5.41, 5.67, 8.77], "O73": [10.7, 2.55, 5.58], "O74": [2.7, 5.26, 8.66], "O75": [1.02, 10.36, 8.58], "O76": [4.71, 2.93, 8.02], "O77": [8.9, 2.84, 10.13], "O78": [7.13, 5.43, 2.98], "O79": [0.73, 0.15, 5.84], "O80": [7.06, 8.27, 9.62], "O81": [9.15, 9.87, 4.26], "O82": [2.93, 2.13, 5.09], "O83": [6.08, 10.27, 3.39], "O84": [8.66, 7.05, 4.75], "O85": [10.09, 7.01, 2.05], "O86": [5.94, 1.32, 6.31], "O87": [4.17, 8.82, 1.79], "O88": [1.47, 7.77, 0.44], "O89": [5.23, 10.69, 0.02], "Zn90": [7.69, 8.19, 7.76], "Zn91": [10.29, 6.86, 8.16], "Zn92": [1.55, 6.1, 4.72], "Zn93": [0.2, 3.35, 3.21], "Zn94": [1.78, 3.77, 0.58], "Zn95": [10.51, 10.23, 7.29], "Zn96": [5.43, 7.18, 9.97], "Zn97": [4.33, 2.7, 6.2], "Zn98": [8.96, 9.74, 2.29], "Zn99": [1.98, 9.57, 5.04], "Zn100": [7.74, 6.07, 6.13], "Zn101": [6.83, 1.35, 2.84], "Zn102": [2.18, 1.23, 9.48], "Zn103": [4.72, 1.74, 0.7], "Zn104": [6.16, 8.3, 2.34], "Mn105": [8.16, 7.44, -0.08]}}, "gap_in_hse06_ev": 2.78, "gap_in_r2scan_ev": 1.63, "levels": [{"charges": "+2/+1", "above_valence_edge_in_hse06_ev": 0.23, "below_conduction_edge_in_hse06_ev": 2.56, "above_valence_edge_in_r2scan_ev": -0.09}, {"charges": "+1/0", "above_valence_edge_in_hse06_ev": 1.28, "below_conduction_edge_in_hse06_ev": 1.5, "above_valence_edge_in_r2scan_ev": 0.95}, {"charges": "0/−1", "above_valence_edge_in_hse06_ev": 2.57, "below_conduction_edge_in_hse06_ev": 0.22, "above_valence_edge_in_r2scan_ev": 2.21}], "vertical_levels": [{"from_charge": "+2", "to_charge": "+1", "above_valence_edge_in_hse06_ev": 2.2, "below_conduction_edge_in_hse06_ev": 0.58}, {"from_charge": "+1", "to_charge": "0", "above_valence_edge_in_hse06_ev": 2.52, "below_conduction_edge_in_hse06_ev": 0.26}, {"from_charge": "0", "to_charge": "+1", "above_valence_edge_in_hse06_ev": 0.19, "below_conduction_edge_in_hse06_ev": 2.6}, {"from_charge": "−1", "to_charge": "0", "above_valence_edge_in_hse06_ev": 0.84, "below_conduction_edge_in_hse06_ev": 1.94}], "u_by_charge_in_hse06_ev": {"+1": 1.06, "0": 1.28}, "states_in_hse06": [{"charge": "+2", "unpaired_electrons": 2, "carriers": "on or beside the defect", "lowest_of_the_charges_tried_at_fermi_levels": "below 0.23 eV", "formation_energy_in_r2scan_ev": -0.81, "correction_included_in_hse06_ev": 0.39, "bonds_of_the_added_Mn": "O at 1.61, O at 1.64, O at 1.80, O at 1.80 Å", "atoms_with_most_spin": [{"atom": "Mn105", "spin": 1.89}], "other_minima": [{"uncorrected_energy_over_this_in_hse06_ev": -0.07, "unpaired_electrons": 4, "carriers": "some trapped elsewhere in the film"}], "unpaired_electrons_tried_in_either_method": [0, 2, 4], "starts": {"HSE06": 2, "r²SCAN": 27}, "largest_force_ev_per_angstrom": 0.014, "relaxed_positions_of_atoms_that_moved_over_0.15_angstrom": {"Ga1": [5.77, 5.35, 4.03], "Ga3": [10.22, 3.56, 11.03], "Ga4": [3.97, -0.6, 3.4], "Ga11": [-0.44, 6.74, 0.29], "Ga13": [5.13, 8.05, 5.5], "In17": [7.2, 3.62, 12.27], "In18": [7.16, 10.41, 10.56], "In19": [3.94, 6.68, 2.06], "In22": [9.69, 1.03, 1.16], "In23": [7.49, 4.61, 8.89], "In25": [1.01, 8.27, 2.42], "In28": [4.42, 4.26, -1.13], "O30": [9.78, 7.74, 9.91], "O31": [3.21, 2.64, 10.72], "O33": [7.7, 1.24, 1.24], "O34": [9.34, 3.87, 1.73], "O36": [6.34, 3.75, 10.45], "O39": [5.4, 7.34, 3.67], "O41": [10.55, 9.81, 1.35], "O43": [4.16, 7.79, 7.19], "O44": [4.22, 4.96, 3.14], "O45": [3.78, 9.3, 4.98], "O47": [7.6, 8.78, 1.18], "O55": [0.44, 5.13, -0.02], "O58": [3.3, 5.59, 11.24], "O62": [8.28, 5.96, 10.99], "O64": [1.37, 7.51, 8.56], "O65": [5.89, 6.96, 0.5], "O66": [0.35, 2.13, 0.38], "O70": [6.68, 8.76, 6.31], "O77": [9.03, 3.29, 9.71], "O78": [7.1, 5.24, 2.75], "O83": [5.97, 10.29, 3.55], "O85": [10.0, 7.15, 2.04], "O88": [1.24, 7.75, 0.33], "Zn90": [7.89, 8.2, 7.8], "Zn94": [2.13, 4.17, 0.8], "Zn96": [5.24, 7.55, 8.99], "Zn98": [9.14, 8.95, 2.42], "Zn99": [1.84, 9.49, 4.99], "Zn101": [6.71, 1.23, 2.93], "Zn102": [2.3, 1.33, 9.38], "Zn103": [4.6, 1.74, 0.79], "Zn104": [6.16, 8.64, 2.5], "Mn105": [7.36, 7.4, 0.04]}}, {"charge": "+1", "unpaired_electrons": 3, "carriers": "on or beside the defect", "lowest_of_the_charges_tried_at_fermi_levels": "above 0.23 eV and below 1.28 eV", "formation_energy_in_r2scan_ev": -0.89, "correction_included_in_hse06_ev": 0.1, "bonds_of_the_added_Mn": "O at 1.78, O at 1.84, O at 1.85, O at 1.89, O at 1.99 Å", "atoms_with_most_spin": [{"atom": "Mn105", "spin": 2.93}], "other_minima": [{"uncorrected_energy_over_this_in_hse06_ev": 0.2, "unpaired_electrons": 3}], "unpaired_electrons_tried_in_either_method": [1, 3], "starts": {"HSE06": 2, "r²SCAN": 16}, "largest_force_ev_per_angstrom": 0.04, "relaxed_positions_of_atoms_that_moved_over_0.15_angstrom": {"Ga1": [5.75, 5.36, 4.08], "Ga3": [10.23, 3.55, 11.06], "Ga6": [2.22, 6.66, 10.06], "Ga11": [-0.5, 6.63, 0.39], "In17": [7.23, 3.72, 12.27], "In18": [7.16, 10.41, 10.55], "In19": [3.98, 6.67, 2.07], "In22": [9.68, 1.01, 1.13], "In23": [7.55, 4.62, 9.0], "In25": [1.02, 8.26, 2.45], "In28": [4.42, 4.2, -1.16], "O30": [9.57, 7.75, 10.15], "O31": [3.21, 2.64, 10.73], "O33": [7.71, 1.36, 1.17], "O34": [9.4, 3.88, 1.8], "O36": [6.33, 3.71, 10.46], "O39": [5.39, 7.36, 3.65], "O44": [4.22, 4.96, 3.18], "O45": [3.85, 9.47, 4.9], "O47": [7.74, 8.99, 1.13], "O55": [0.49, 5.1, 0.0], "O58": [3.32, 5.59, 11.25], "O62": [8.42, 5.74, 11.02], "O65": [6.14, 7.06, 0.65], "O66": [0.36, 2.13, 0.41], "O77": [9.08, 3.25, 9.71], "O78": [7.12, 5.22, 2.84], "O80": [7.0, 8.41, 9.59], "O85": [9.98, 7.17, 2.12], "O88": [1.15, 7.7, 0.38], "Zn94": [2.16, 4.14, 0.82], "Zn96": [5.33, 7.25, 9.83], "Zn98": [9.15, 9.03, 2.45], "Zn102": [2.3, 1.28, 9.39], "Zn104": [6.17, 8.53, 2.26], "Mn105": [7.8, 7.5, -0.02]}}, {"charge": "0", "unpaired_electrons": 4, "carriers": "on or beside the defect", "lowest_of_the_charges_tried_at_fermi_levels": "above 1.28 eV and below 2.57 eV", "formation_energy_in_r2scan_ev": 0.05, "bonds_of_the_added_Mn": "O at 1.89, O at 1.89, O at 2.00, O at 2.00, O at 2.09 Å", "atoms_with_most_spin": [{"atom": "Mn105", "spin": 3.75}], "unpaired_electrons_tried_in_either_method": [0, 2, 4], "starts": {"HSE06": 1, "r²SCAN": 17}, "largest_force_ev_per_angstrom": 0.017, "relaxed_positions_of_atoms_that_moved_over_0.15_angstrom": {"Ga1": [5.76, 5.36, 4.08], "Ga3": [10.23, 3.53, 11.09], "Ga6": [2.2, 6.65, 10.05], "Ga11": [-0.56, 6.55, 0.39], "In17": [7.26, 3.73, 12.25], "In18": [7.14, 10.35, 10.56], "In19": [4.06, 6.67, 2.01], "In22": [9.66, 0.96, 1.12], "In23": [7.59, 4.63, 9.06], "In24": [11.04, 9.3, 10.23], "In25": [1.03, 8.24, 2.42], "In28": [4.42, 4.22, -1.16], "O30": [9.55, 7.68, 10.12], "O31": [3.2, 2.64, 10.72], "O33": [7.71, 1.42, 1.14], "O36": [6.32, 3.7, 10.46], "O39": [5.42, 7.38, 3.64], "O44": [4.22, 4.97, 3.18], "O45": [3.84, 9.47, 4.89], "O47": [7.72, 9.09, 1.21], "O54": [2.23, 6.72, 2.97], "O55": [0.5, 5.06, 0.01], "O57": [3.56, 8.14, 9.88], "O58": [3.31, 5.58, 11.24], "O62": [8.48, 5.58, 11.04], "O65": [6.06, 7.05, 0.66], "O66": [0.35, 2.09, 0.42], "O76": [4.59, 2.86, 8.1], "O77": [9.1, 3.2, 9.73], "O78": [7.13, 5.21, 2.85], "O80": [6.9, 8.48, 9.51], "O85": [9.99, 7.15, 2.13], "O88": [1.12, 7.66, 0.36], "Zn94": [2.16, 4.14, 0.83], "Zn96": [5.33, 7.3, 9.8], "Zn98": [9.15, 9.03, 2.45], "Zn104": [6.19, 8.55, 2.26], "Mn105": [7.78, 7.42, -0.05]}}, {"charge": "−1", "unpaired_electrons": 5, "carriers": "on or beside the defect", "lowest_of_the_charges_tried_at_fermi_levels": "above 2.57 eV", "formation_energy_in_r2scan_ev": 2.27, "correction_included_in_hse06_ev": 0.12, "bonds_of_the_added_Mn": "O at 1.98, O at 2.02, O at 2.08, O at 2.10 Å", "atoms_with_most_spin": [{"atom": "Mn105", "spin": 4.59}], "other_minima": [{"uncorrected_energy_over_this_in_hse06_ev": 0.23, "unpaired_electrons": 5}], "unpaired_electrons_tried_in_either_method": [1, 3, 5], "starts": {"HSE06": 2, "r²SCAN": 19}, "largest_force_ev_per_angstrom": 0.012, "relaxed_positions_of_atoms_that_moved_over_0.15_angstrom": {"Ga3": [9.55, 4.06, 11.12], "In22": [9.77, 1.3, 0.62], "In24": [11.17, 9.29, 10.24], "O40": [9.29, 10.57, 9.79], "O47": [7.63, 8.77, 1.32], "O62": [8.14, 5.23, 10.83], "O77": [9.04, 2.66, 10.13], "Mn105": [8.07, 7.34, 0.02]}}]}